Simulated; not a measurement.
{"formula": "Li2IrGa", "space_group": "F-43m", "property": "optical response and colour of a metal", "method": {"name": "r²SCAN", "program": "dft", "known_error": "In our tests on 21 metals, its reflectance near 633 nm missed the measured one by 4 percentage points in the median, but by 19 to 28 in copper, TiN and AuAl₂, and in an earlier test by 38 in VN."}, "notes": ["The spectrum is that of independent particles, without local fields or spin–orbit coupling. The free electrons' damping isn't calculated, but taken as 0.1 eV. The transitions between bands are smeared by 0.1 eV, and their lifetimes, which would smooth peaks and dips, are left out.", "A reflectance is a flat surface's at normal incidence, and the colour is that of its mirror reflection in daylight. They and ε are means over polarisations. The film is free-standing and has that mean ε, and the sunlight is AM1.5G. The sphere is far smaller than the wavelength, and a value for a range is a mean over photon energy.", "The lowest plasmon is taken as the first energy at which ε₁ rises through zero with an ε₂ under 2, or under 5 if that zero is sharp. The strongest peak of energy loss can lie far higher."], "values": {"unscreened_plasma_energy_of_free_electrons_eV": 6.68, "lowest_plasmon_eV": 6.16, "interband_onset_eV": null, "reflectance_percent": {"450 nm": 59, "550 nm": 66, "633 nm": 64, "650 nm": 66}, "permittivity_at_633_nm": {"ε1": -9.6, "ε2": 16}, "interband_ε2": {"0.5 eV": 20, "0.75 eV": 28, "1 eV": 40, "1.25 eV": 28, "1.5 eV": 20, "2 eV": 16, "3 eV": 8.7, "5 eV": 3.3}, "plasmonic_quality_−ε1/ε2_at_633_nm": 0.61, "colour_CIELAB": {"L*": 84, "a*": -2, "b*": 5, "C*": 5}, "sunlight_absorbed_by_an_opaque_piece_percent": 30, "daylight_through_a_10_nm_film_percent": 27, "absorption_of_a_small_sphere_in_water_um2_per_um3": {"400 to 700 nm": 20, "700 to 1350 nm": 4.0}, "mean_interband_ε2_from_800_to_2500_nm": 29}, "structure": {"cell": {"a": 5.939}, "sites": [["Li", "4a", 0, 0, 0], ["Li", "4c", 0.25, 0.25, 0.25], ["Ir", "4b", 0.5, 0.5, 0.5], ["Ga", "4d", 0.75, 0.75, 0.75]], "relaxed_in": "r²SCAN", "starting_structure": "a calculated one from the Materials Project"}, "ground_state": {"method": "r²SCAN", "program": "dft", "energy_above_hull_meV_per_atom": 0, "magnetic_order": "none"}, "notes_on_the_results": {"notes": ["With the transitions between bands, the lowest plasmon lies at 6.16 eV, where the mean ε₁ rises through zero and ε₂, with the free electrons' part, is 1.8.", "Up to 8 eV, the mean ε₂ of the transitions between bands has local peaks of 40 at 1.0 eV and 2.8 at 7.1 eV. It is already over 1 at 0.3 eV, the lowest energy that is looked at, so no onset is given. A clear window, in which it stays under 1 just above the plasmon, is looked for only where the plasmon lies under 5 eV.", "The absorption of a small sphere of it in water has no strong, clear peak between 0.5 and 5 eV, but rises to 138 μm² per μm³ by 5 eV. The sphere's plasmon needs ε₁ near −3.5 and a small ε₂."]}, "run_times": {"this_property": ["r²SCAN single point with independent-particle optics (4 atoms, 11×11×11 k-mesh, 23 empty bands): 36 s on 4 vCPUs (AMD EPYC)."]}}